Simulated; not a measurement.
{"formula": "BaSrMnSe3", "space_group": "Pnma", "property": "band gap", "method": {"name": "HSE06, without phonons or spin–orbit coupling", "program": "dft", "known_error": "In our tests on eight chalcogenides of divalent manganese, HSE06 missed the measured gap by 0.3 eV on average, and was about 1 eV too narrow in the one oxide."}, "notes": ["Whether the gap is direct is judged in the zone of the magnetic cell, which is twice as large as the crystal's primitive cell and folds its bands.", "Excitations within a partly filled d shell can absorb light far below this gap.", "The remaining notes are on the crystal's structure and ground state.", "r²SCAN+rVV10 can choose the wrong magnetic order, or give one to a crystal that really has none."], "caution": "The crystal's structure or ground state is in some doubt; see the notes after the results.", "values": {"band_gap_eV": 2.66, "gap_type": "direct", "least_direct_gap_eV": 2.66}, "structure": {"cell": {"a": 9.051, "b": 4.428, "c": 17}, "sites": [["Ba", "4c", 0.0784, 0.25, 0.2082], ["Sr", "4c", 0.2514, 0.25, 0.9574], ["Mn", "4c", 0.1254, 0.25, 0.6313], ["Se", "4c", 0.0028, 0.25, 0.4024], ["Se", "4c", 0.1869, 0.25, 0.7764], ["Se", "4c", 0.371, 0.25, 0.563]], "relaxed_in": "r²SCAN+rVV10", "starting_structure": "a calculated one from the Open Quantum Materials Database"}, "ground_state": {"method": "r²SCAN+rVV10", "program": "dft", "energy_above_hull_meV_per_atom": 21, "band_gap_eV": 2.01, "magnetic_order": "antiferromagnetic"}, "notes_on_the_results": {"notes": ["The remaining notes are on the crystal's structure and ground state.", "Another structure of this formula, one from OQMD in space group Pnma too but with its atoms arranged differently, lies 9 meV per atom below the crystal."]}, "run_times": {"this_property": ["HSE06 single point (48 atoms, 4 k-points, spin-polarised): 68 s on 32 vCPUs (Intel Xeon)."]}}